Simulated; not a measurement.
{"formula": "MgFe2O4", "space_group": "Fd-3m", "property": "magnetic ordering temperature, exchange couplings and magnons", "method": {"name": "r²SCAN+U (U = 2.5 eV on Fe) fit to collinear orders' energies, with a classical Monte Carlo", "program": "The DFT code and UppASD 6.0.2", "known_error": "On oxides and fluorides with a U it was mostly too low, and came within a quarter of the measured ordering temperature for 7 of 9 in our first test but only 1 of 11 in a second, where it gave 0.1 to 2 times the measured one, and it was far too high for a ferromagnetic iodide."}, "notes": ["These values belong to the calculated collinear order, which may well not be the real one, and another order would have others.", "The couplings are from the energies of collinear orders, with the relaxed crystal held. 11 runs were made, in cells of up to 28 atoms. The k-meshes have 32 to 64 points.", "The model leaves out anisotropy, which can hold a collinear order against a small gain.", "The Curie–Weiss temperature is much rougher than an ordering temperature, and can have the wrong sign where couplings compete.", "A coupling's neighbours are the number of such pairs that an atom of its first site has, on average.", "With the same couplings, quantum spins S would have mean-field and Curie–Weiss temperatures (S + 1)/S times as large as these classical ones.", "With a U the couplings and magnons may still be too strong. Classical spins order too low, which can hide that in the temperature.", "The remaining notes are on the crystal's structure and ground state.", "A real form can lie above another if it is made at high pressure or temperature. DFT can also misrank two forms, as r²SCAN puts rutile above anatase, and hcp Co above bcc.", "In our tests on oxides, the gap in r²SCAN with a U missed measured ones by 0.5 eV on average, and was about as often too wide as too narrow.", "r²SCAN+U can choose the wrong magnetic order, or give one to a crystal that really has none."], "caution": "Some of these results are doubtful; see the notes after them.", "structure": {"origin_choice": 2, "cell": {"a": 8.468}, "sites": [["Mg", "8a", 0.125, 0.125, 0.125], ["Fe", "16d", 0.5, 0.5, 0.5], ["O", "32e", 0.26, 0.26, 0.26]], "relaxed_in": "r²SCAN+U (U = 2.5 eV on Fe)", "starting_structure": "a calculated one from the Materials Project"}, "values": {"neel_temperature_K": null, "mean_field_temperature_K": null, "curie_weiss_temperature_K": 22, "model_keeps_the_order": false, "magnon_bandwidth_meV": null, "mean_spins_with_what_they_induce_μB": {"Fe": 5.0}, "chief_couplings": [{"pair": "Fe–Fe", "distance_Å": 2.99, "neighbours": 6, "spins": "33% opposed", "J_meV": 3.28}, {"pair": "Fe–Fe", "distance_Å": 5.99, "neighbours": 6, "spins": "67% opposed", "J_meV": -1.69}, {"pair": "Fe–Fe", "distance_Å": 5.99, "neighbours": 6, "spins": "67% opposed", "J_meV": -0.47}, {"pair": "Fe–Fe", "distance_Å": 6.69, "neighbours": 12, "spins": "33% opposed", "J_meV": -0.09}]}, "ground_state": {"method": "r²SCAN+U", "program": "dft", "energy_above_hull_meV_per_atom": 44, "magnetic_order": "antiferromagnetic"}, "notes_on_the_results": {"notes": ["They are fitted to E = −Σ J e·e over pairs of unit vectors, so a positive J favours parallel spins. There are 5 couplings, out to 6.7 Å, which take in those of longer bonds. Of the couplings, 1 is too small to tell from none, and taken as none. The fit misses the energies by 0.08 meV per spin, where those energies span 15 meV per spin.", "All of one atom's couplings add up to: Fe +10.5 meV. In such a sum each counts as positive where it favours this order. In the model, parallel spins lie 2.5 meV per spin above this order, with the structure held.", "Cooled in UppASD, the model ends in a spiral or canted state, 1.3 meV per spin below this order. That gain is 20.4% of the cooled state's energy. In that state the Fe–Fe pairs at 2.99 Å that are opposed in this order have a mean cosine of +0.38, and the Fe–Fe pairs at 2.99 Å that are parallel in this order have a mean cosine of +0.69.", "In a classical Monte Carlo (UppASD) the cooled state orders at 12 K, against 51 K in mean field. Since that state isn't the collinear order that was calculated, neither of its temperatures is given as a value.", "The remaining notes are on the crystal's structure and ground state.", "The crystal lies 44 meV per atom above another structure of this formula, one from the Materials Project in space group P4_122."]}, "run_times": {"this_property": ["r²SCAN+U single point, 9 runs (spin-polarised): from 11 s (14 atoms, 4×4×4 k-mesh) to 69 s (28 atoms, 36 k-points) on 4 vCPUs (AMD EPYC), summing to 6.3 min.", "r²SCAN+U single point, 2 runs (28 atoms, 32 k-points, spin-polarised): 20 s each on 16 vCPUs (AMD EPYC).", "UppASD, classical Heisenberg Monte Carlo temperature scan with the model's ground state (8 spins and 120 couplings per cell, supercells of some thousands of spins): 25 s on 16 vCPUs (Intel Xeon).", "Together these used 42 vCPU-minutes."]}}